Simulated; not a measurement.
{"formula": "Cd4P2I3", "space_group": "Pbca", "property": "the gap and the moments in a hybrid functional", "method": {"name": "a hybrid functional, starting from the crystal as relaxed in r²SCAN+rVV10", "program": "dft", "settings": {"hybrid": "r2SCANh"}, "run_in": "r²SCANh", "as_run": ["The DFT code calculated the crystal as relaxed in r²SCAN+rVV10, with no atom moved, in r²SCANh, which has 10% exact exchange at every range, with the rest of exchange and correlation from r²SCAN."], "in_general": "Bands and any moments are made self-consistent in the hybrid from the ground state's magnetic order, with atoms held and without spin–orbit coupling. The less a crystal screens, the more exact exchange it needs. In our tests against 125 nonmagnetic solids' measured gaps, HSE06 was mostly nearer where PBE0 gave under 5 eV, which averaged 0.5 too wide. PBE0 was nearer above. Beyond 6.5 eV both fell short. The DFT code gives the levels and the moments, and our own scripts find the band edges among them.", "caveats": ["Spin–orbit coupling, which is left out, may narrow this gap. In our tests on 207 iodides, pooled over methods from PBE and r²SCAN to hybrids and G₀W₀, it took 0.2 eV off the gap in the median, and up to 0.5."]}, "notes": ["The DFT code calculated the crystal as relaxed in r²SCAN+rVV10, with no atom moved, in r²SCANh, which has 10% exact exchange at every range, with the rest of exchange and correlation from r²SCAN."], "values": {"band_gap_by_r²SCANh_in_eV": 2.52}, "structure": {"cell": {"a": 12.62, "b": 12.927, "c": 12.706}, "sites": [["Cd", "8c", 0.0418, 0.2142, 0.0709], ["Cd", "8c", 0.0879, 0.0614, 0.791], ["Cd", "8c", 0.0941, 0.516, 0.9288], ["Cd", "8c", 0.203, 0.5908, 0.5759], ["P", "8c", 0.0531, 0.5467, 0.4515], ["P", "8c", 0.0957, 0.1026, 0.5971], ["I", "8c", 0.0628, 0.7468, 0.6756], ["I", "8c", 0.1842, 0.0765, 0.2457], ["I", "8c", 0.2472, 0.6808, 0.9288]], "relaxed_in": "r²SCAN+rVV10", "starting_structure": "a measured one from the Crystallography Open Database"}, "notes_on_the_results": {"notes": ["Band gap (r²SCANh): 2.52 eV, direct, at Γ. Spin–orbit coupling, which is left out, may narrow this gap. In our tests on 207 iodides, pooled over methods from PBE and r²SCAN to hybrids and G₀W₀, it took 0.2 eV off the gap in the median, and up to 0.5. r²SCAN+rVV10's own gap is 1.98 eV, and direct."]}, "run_times": {"this_calculation": ["r²SCANh single point (72 atoms, 2 k-points): 32 s on 32 vCPUs (AMD EPYC)."]}}